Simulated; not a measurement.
{"formula": "Y6Sb5S", "space_group": "C2/m", "property": "Mössbauer parameters", "of": {"nucleus": "121Sb"}, "method": {"name": "r²SCAN+rVV10", "program": "dft", "known_error": "In our tests its isomer shifts missed 16 measured ones by 0.5 mm/s on average, and its quadrupole couplings missed 83 measured ones of various elements, three of them Sb's, by 10% in the median."}, "notes": ["The parameters are for atoms at rest. Velocities are for the γ ray of 37.13 keV. The coupling is eQVzz, for the ground level's tabulated quadrupole moment Q of −543 mb (Stone, IAEA, INDC(NDS)-0833, 2021). A site's number counts its element's sites in the structure's order.", "The isomer shift is against InSb, from the density at the nucleus by a straight line that is fitted to the measured shifts of 16 sites. In our tests that line put InSb itself at +0.47 mm/s, and not at zero. How well it ranks similar crystals hasn't been tested.", "Spin–orbit coupling is left out, which can move the gradients at and beside Sb. In our tests it moved some heavy elements' by next to nothing, and Bi's in Bi₂Se₃ by over half."], "caution": "Some of these results are doubtful; see the notes after them.", "structure": {"cell": {"a": 7.453, "b": 12.9, "c": 7.448, "beta": 109.48}, "sites": [["Y", "4i", 0.2591, 0, 0.7486], ["Y", "8j", 0.2424, 0.3383, 0.7433], ["Sb", "2a", 0, 0, 0], ["Sb", "4g", 0, 0.3296, 0], ["Sb", "4h", 0, 0.166, 0.5], ["S", "2d", 0, 0.5, 0.5]], "relaxed_in": "r²SCAN+rVV10", "starting_structure": "a calculated one from the Alexandria database"}, "values": {"sites": {"Sb1": {"isomer_shift_mm_per_s": 1.56, "quadrupole_coupling_mm_per_s": 0.78, "Vzz_1e21_V_per_m2": -1.79, "asymmetry": 0.05, "Vzz_axis": "along b"}, "Sb2": {"isomer_shift_mm_per_s": 1.55, "quadrupole_coupling_mm_per_s": 0.53, "Vzz_1e21_V_per_m2": -1.21, "asymmetry": 0.67, "Vzz_axis": "at 42° to its shortest bond (to Y)"}, "Sb3": {"isomer_shift_mm_per_s": 1.57, "quadrupole_coupling_mm_per_s": 0.66, "Vzz_1e21_V_per_m2": -1.5, "asymmetry": 0.23, "Vzz_axis": "at 55° to its shortest bond (to Y)"}}, "mean_isomer_shift_mm_per_s": 1.56}, "ground_state": {"method": "r²SCAN+rVV10", "program": "dft", "energy_above_hull_meV_per_atom": 16, "magnetic_order": "none"}, "notes_on_the_results": {"notes": ["At Sb1, a coarser mesh of k-points changes the quadrupole coupling by 0.06 mm/s.", "At Sb2, a coarser mesh of k-points changes the quadrupole coupling by 0.13 mm/s.", "At Sb3, a coarser mesh of k-points changes the quadrupole coupling by 0.11 mm/s.", "By Löwdin's projections, Sb1's valence shell holds 1.51 s and 4.01 p electrons, of which the p orbital along the axis of Vzz holds 1.33 electrons, and the two across it 1.34 each on average; Sb2's valence shell holds 1.52 s and 4.00 p electrons, of which the p orbital along the axis of Vzz holds 1.33 electrons, and the two across it 1.33 each on average; Sb3's valence shell holds 1.51 s and 4.02 p electrons, of which the p orbital along the axis of Vzz holds 1.34 electrons, and the two across it 1.34 each on average. These counts move charge from anions to cations, so they compare only between sites with like neighbours, and to about 0.03 electron. In our tests an imbalance of under 0.2 electron followed the gradient poorly. In a few test crystals an s electron was worth about −19 mm/s of shift, and a p electron +1."]}, "run_times": {"this_property": ["r²SCAN+rVV10 single point with electric field gradients, 2 runs (12 atoms): 19 s (288 k-points) and 26 s (576 k-points) on 16 vCPUs (AMD EPYC).", "r²SCAN+rVV10 single point (12 atoms, 288 k-points): 26 s on 16 vCPUs (AMD EPYC).", "Together these used 19 vCPU-minutes."]}}